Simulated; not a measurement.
{"formula": "ScRhGe", "space_group": "P-62m", "property": "surface energy and work function", "of": {"face": "(0 0 0 1)", "terminations": ["Sc3Ge, with Rh3Ge2 at 1.92 Å beneath it as cut", "Rh3Ge2, with Sc3Ge at 1.92 Å beneath it as cut"]}, "method": {"name": "r²SCAN on a slab", "program": "dft", "known_error": "In our r²SCAN tests, work functions were 0.2 eV too low on average and up to 0.7 (37 faces of 16 crystals), and five elements' mean surface energies within 21% of measurement; compounds' are untested."}, "notes": ["The surface stress is rough: in our test on one face of a metal, it went from 0.8 to 1.9 N/m with the mesh and the thickness.", "The cut breaks 23.4 Sc–Rh (2.95 to 3.10 Å), 15.6 Sc–Ge (2.77 Å) and 7.8 Rh–Ge (2.51 Å) bonds per nm², for the two new faces together.", "The slab's two sides differ, so its energy and stress are their means, and any pair of numbers is in the order of the terminations.", "The slab is bare and stoichiometric. A learned potential (PET-OMat) chose its cut and starting positions, from which r²SCAN relaxed it, with its middle held. A reconstruction may have been missed, and no other thickness was tried."], "structure": {"cell": {"a": 6.664, "c": 3.837}, "sites": [["Sc", "3f", 0.4194, 0, 0], ["Rh", "3g", 0.7563, 0, 0.5], ["Ge", "1a", 0, 0, 0], ["Ge", "2d", "1/3", "2/3", 0.5]], "relaxed_in": "r²SCAN", "starting_structure": "a calculated one from the Materials Project", "slab": {"atoms": 27, "thickness_A": 11.5, "surface_cell": {"a": 6.66, "b": 6.66, "gamma": 120.0}}}, "values": {"mean_surface_energy_J_per_m2": 2.01, "work_function_eV": [3.62, 4.75], "mean_tensile_surface_stress_averaged_over_directions_N_per_m": 1.1, "outer_atoms_move_out_from_slab_middle_A": [{"Sc": -0.17, "Ge": 0.2}, {"Rh": -0.26, "Ge": 0.27}]}, "ground_state": {"method": "r²SCAN", "program": "dft", "energy_above_hull_meV_per_atom": 0, "magnetic_order": "none"}, "run_times": {"this_property": ["The learned potential PET-OMat, first guess at the structure, which DFT may not use (9 atoms): 7 s on 4 vCPUs (AMD EPYC).", "The learned potential PET-OMat, screening and relaxations of candidate slabs, 3 runs (at most 112 atoms): from 33 s (1 face) to 6.0 min (11 faces) on 16 vCPUs (AMD EPYC), summing to 7.8 min.", "r²SCAN relaxation in a fixed cell, 3 runs (cell with vacuum, 6 steps): from 31 s (27 atoms, 36 k-points) to 2.2 min (45 atoms, 25 k-points) on 16 vCPUs (AMD EPYC), summing to 3.5 min.", "r²SCAN single point, 3 runs (cell with vacuum): from 19 s (27 atoms, 81 k-points) to 85 s (45 atoms, 64 k-points) on 16 vCPUs (AMD EPYC), summing to 2.5 min.", "r²SCAN single point, 3 runs (9 atoms): from 32 s (1,377 k-points) to 1.9 min (1,664 k-points) on 4 vCPUs (AMD EPYC), summing to 4.3 min.", "Together these used 4.0 vCPU-hours.", "These runs were for 3 cuts of its faces together."]}}